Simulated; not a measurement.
{"formula": "Sc4W2Ge3C3", "space_group": "C2/c", "property": "plasma frequency and Fermi velocity", "method": {"name": "r²SCAN", "program": "The DFT code and BoltzTraP2 26.3.1", "known_error": "In our tests on 28 metals, its plasma frequencies missed the measured ones by 13% in the median and were mostly too high, most of all in the magnets Fe and FeSn, at 1.7 and 2.6 times the measured."}, "notes": ["BoltzTraP2 interpolated the bands from 9434 irreducible k-points. The sums over the Fermi surface are at 300 K, without spin–orbit coupling. The plasma frequency is Drude's, unscreened. All electrons are taken to have one mean free path λ, which isn't calculated. Correlations that make electrons heavier are left out."], "values": {"plasma_frequency_eV": 2.23, "rms_fermi_velocity_1e5_m_per_s": 3.14, "resistivity_times_mean_free_path_1e-16_ohm_m2": 35.4, "lowest_plasma_frequency_eV": 1.65, "highest_plasma_frequency_eV": 2.67, "resistivity_times_mean_free_path_along_best_axis_1e-16_ohm_m2": 27.6, "resistivity_times_mean_free_path_along_worst_axis_1e-16_ohm_m2": 51.4}, "structure": {"cell": {"a": 9.682, "b": 5.627, "c": 13.55, "beta": 103.79}, "sites": [["Sc", "8f", 0.1152, 0.0743, 0.0973], ["Sc", "8f", 0.2128, 0.0897, 0.4024], ["W", "8f", 0.0638, 0.4114, 0.9218], ["Ge", "4e", 0, 0.8572, 0.25], ["Ge", "8f", 0.1393, 0.4485, 0.2485], ["C", "4c", 0.25, 0.25, 0], ["C", "8f", 0.0791, 0.2619, 0.4998]], "relaxed_in": "r²SCAN", "starting_structure": "a calculated one from the Open Quantum Materials Database"}, "ground_state": {"method": "r²SCAN", "program": "dft", "energy_above_hull_meV_per_atom": 0, "magnetic_order": "none"}, "notes_on_the_results": {"notes": ["The plasma frequency is 2.67 eV at 3° from a, 2.25 along b and 1.65 at 3° from the normal to the ab plane, with a root mean square of 2.23. On their own k-mesh, these sums have 0.29 states per eV and atom at the Fermi level.", "The resistivity times λ is 27.6 × 10⁻¹⁶ Ω m² at 3° from a, 34.5 along b and 51.4 at 3° from the normal to the ab plane, with a harmonic mean of 35.4."]}, "run_times": {"this_property": ["r²SCAN single point with band energies, 23 runs (24 atoms, 144 k-points): from 23 s (bands at 70 k-points) to 2.2 min (bands at 1,048 k-points) on 16 vCPUs, summing to 32 min.", "BoltzTraP2, band interpolation and Boltzmann transport, 4 runs (24 atoms, 8 bands): from 2 s (70 irreducible k-points) to 9 s (1,248 irreducible k-points) on 4 vCPUs (AMD EPYC), summing to 18 s.", "BoltzTraP2, band interpolation and Boltzmann transport, 2 runs (24 atoms, 8 bands): 31 s (3,383 irreducible k-points) and 3.9 min (9,434 irreducible k-points) on 32 vCPUs (Intel Xeon).", "Together these used 11 vCPU-hours."]}}